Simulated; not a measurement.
{"formula": "Pd3InO6", "space_group": "Cmmm", "property": "magnetic ordering temperature, exchange couplings and magnons", "method": {"name": "r²SCAN linear response, with a classical Monte Carlo", "program": "The DFT code and UppASD 6.0.2"}, "notes": ["These values belong to the calculated collinear order, which may well not be the real one, and another order would have others.", "The spins are turned slightly, with all the electrons free to relax, and the energy is mapped on E = −Σ J e·e over pairs of unit vectors, so a positive J favours parallel spins.", "The Curie–Weiss temperature is much rougher than an ordering temperature, and can have the wrong sign where couplings compete.", "A coupling's neighbours are the number of such pairs that an atom of its first site has, on average.", "An element's sites are numbered as they come in the structure.", "The remaining notes are on the crystal's structure and ground state.", "Without a U, r²SCAN can turn an insulating oxide or halide with moments into a metal.", "r²SCAN can give a metal moments that are too large, or that the real one lacks, and can choose the wrong order."], "caution": "Some of these results are doubtful; see the notes after them.", "values": {"neel_temperature_K": 53, "mean_field_temperature_K": 92, "curie_weiss_temperature_K": 70, "model_keeps_the_order": true, "magnon_bandwidth_meV": 275, "fastest_magnon_speed_km_per_s": null, "mean_spins_with_what_they_induce_μB": {"Pd2": 0.36}, "chief_couplings": [{"pair": "Pd2–Pd2", "distance_Å": 3.31, "neighbours": 2, "spins": "parallel", "J_meV": 8.7}, {"pair": "Pd2–Pd2", "distance_Å": 3.52, "neighbours": 2, "spins": "opposed", "J_meV": 0.21}, {"pair": "Pd2–Pd2", "distance_Å": 4.83, "neighbours": 4, "spins": "opposed", "J_meV": -0.24}, {"pair": "Pd2–Pd2", "distance_Å": 4.99, "neighbours": 2, "spins": "opposed", "J_meV": 0.6}, {"pair": "Pd2–Pd2", "distance_Å": 6.1, "neighbours": 2, "spins": "parallel", "J_meV": 1.1}, {"pair": "Pd2–Pd2", "distance_Å": 6.1, "neighbours": 2, "spins": "parallel", "J_meV": 0.0}, {"pair": "Pd2–Pd2", "distance_Å": 6.94, "neighbours": 4, "spins": "parallel", "J_meV": -0.35}, {"pair": "Pd2–Pd2", "distance_Å": 6.94, "neighbours": 4, "spins": "parallel", "J_meV": 0.19}, {"pair": "Pd2–Pd2", "distance_Å": 7.5, "neighbours": 4, "spins": "opposed", "J_meV": -0.5}, {"pair": "Pd2–Pd2", "distance_Å": 9.93, "neighbours": 2, "spins": "parallel", "J_meV": 0.9}]}, "structure": {"cell": {"a": 7.031, "b": 9.973, "c": 3.31}, "sites": [["Pd", "2a", 0, 0, 0], ["Pd", "4f", 0.25, 0.25, 0.5], ["In", "2b", 0.5, 0, 0], ["O", "4j", 0, 0.3499, 0.5], ["O", "8p", 0.2108, 0.1281, 0]], "relaxed_in": "r²SCAN", "starting_structure": "a calculated one from the Alexandria database"}, "ground_state": {"method": "r²SCAN", "program": "dft", "energy_above_hull_meV_per_atom": 20, "magnetic_order": "antiferromagnetic"}, "notes_on_the_results": {"notes": ["No d or f shell in it has a moment of over 0.25 μB, so the model takes the atoms with the largest moments for its spins. Such moments needn't act as rigid spins, so its temperatures may be far off.", "An oxide or a halide without a gap is often a false metal, whose couplings can be far from the real crystal's.", "In this calculation it is a metal.", "All of one atom's couplings add up to: Pd2 +23.8 meV. In such a sum each counts as positive where it favours this order. The model fades them out between 12 and 24 Å, and each sum is of the faded ones, though the chief couplings are given whole. In the model, parallel spins lie 2.9 meV per spin above this order, with the structure held.", "In the model this order is stable against every small turn, so no spiral, canting or other order lies lower.", "In one direction its order has next to no stiffness, since its layers or chains are hardly coupled or since couplings cancel, and a lone layer or chain of such spins never quite orders. So the Monte Carlo's figure is only an estimate: the temperature at which the order spreads across the finite sample that was simulated, or across one of its layers. Whether and where the real crystal orders would depend on its anisotropy and on quantum fluctuations, which are left out.", "The magnons are from linear spin-wave theory without anisotropy. The long waves' speed in the slowest direction couldn't be settled. The higher magnons would be broadened by the electrons' spin flips. The model holds these small moments at a fixed size, so its magnons may be far off.", "The response is on a k-mesh of 768 points, with a smearing of 0.1 eV.", "Moments this small change their size as they turn, which the model leaves out, so the temperatures may be wrong by a factor of two or more.", "A metal's distant couplings converge slowly. In our test on 142 metals of up to 16 atoms, by the force theorem, a k-mesh 1.5 times as fine, with the couplings faded out by 36 Å, changed the mean-field temperature by a median 1%. It changed those stiffnesses and magnon speeds that we would give as values by a median 3%, and one in ten by over 14%, and it reversed the order's stability against small turns in 9 of the metals.", "With all its spins parallel, the crystal lies 6.7 meV per spin above this order in r²SCAN, which is far more than in the model. The long magnons' speed rests on that energy, so the model's, 28 km/s, isn't given as a value."]}, "run_times": {"this_property": ["r²SCAN single point (10 atoms, 120 k-points, spin-polarised, light settings): 12 s on 4 vCPUs (AMD EPYC).", "r²SCAN single point with exchange couplings (10 atoms, 768 k-points, spin-polarised): 9.2 min on 8 vCPUs (Intel Xeon).", "UppASD, classical Heisenberg Monte Carlo temperature scan with the model's ground state and spin waves (2 spins and 990 couplings per cell, supercells of some thousands of spins): 5.2 min on 2 vCPUs (AMD EPYC).", "Together these used 85 vCPU-minutes."]}}